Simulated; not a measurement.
{"formula": "Rb3Ca2PaS6", "space_group": "C2/m", "property": "effective masses", "method": {"name": "r²SCAN+rVV10 without spin–orbit coupling or phonons, as the bare bands' conductivity masses, averaged over each edge's carriers at 300 K", "program": "The DFT code and BoltzTraP2 26.3.1"}, "notes": ["A carrier's mass is the harmonic mean over directions.", "The distance to the next band is the least at one k-point, among the states within 0.1 eV of the edge.", "A density-of-states mass gives the effective density of states at 300 K, and can lie under the conductivity mass where a band isn't parabolic.", "Values are capped at 50 mₑ. A heavier mass is only rough, and the interpolation's noise can make it far too light.", "In reality an actinide's 5f bands are much changed by spin–orbit coupling and by correlation, which are left out, so the figures for any edge that is made of them are only a rough guide.", "Coordinates of k are in the reciprocal axes of the conventional cell.", "The remaining notes are on the crystal's structure and ground state.", "Few compounds of Pa have been made, so a missing competing phase is likelier than usual.", "The gap in r²SCAN+rVV10 is typically 20 to 30% too narrow, by our tests.", "With spin–orbit coupling a gap in r²SCAN+rVV10 is usually too narrow, so it needn't be nearer the real one than the gap without."], "caution": "Some of these results are doubtful; see the notes after them.", "values": {"electron_mass_mₑ": "over 50", "electron_masses_by_direction_mₑ": {"along b": "over 50", "at 5° from a": "over 50", "at 5° from the normal to the ab plane": "over 50"}, "electron_density_of_states_mass_mₑ": 21, "effective_density_of_conduction_states_at_300_K_per_cm3": 2.5e+21, "conduction_bottom_at": "zone-boundary point k = (0, 1, 0.5)", "distance_to_the_next_conduction_band_eV": 0.17, "hole_mass_mₑ": 3.5, "hole_masses_by_direction_mₑ": {"at 6° from a": 2.7, "along b": 3.0, "at 6° from the normal to the ab plane": 7.0}, "hole_density_of_states_mass_mₑ": 6.4, "effective_density_of_valence_states_at_300_K_per_cm3": 4e+20, "valence_top_at": "zone-boundary point k = (0, 1, 0.5)", "distance_to_the_next_valence_band_eV": 0.04}, "structure": {"cell": {"a": 7.111, "b": 12.304, "c": 7.938, "beta": 107.28}, "sites": [["Rb", "2a", 0, 0, 0], ["Rb", "4g", 0, 0.3265, 0], ["Ca", "4h", 0, 0.166, 0.5], ["Pa", "2d", 0, 0.5, 0.5], ["S", "4i", 0.2533, 0, 0.6967], ["S", "8j", 0.2213, 0.3433, 0.694]], "relaxed_in": "r²SCAN+rVV10", "starting_structure": "a calculated one from the Alexandria database"}, "ground_state": {"method": "r²SCAN+rVV10", "program": "dft", "energy_above_hull_meV_per_atom": 0, "magnetic_order": "none"}, "notes_on_the_results": {"notes": ["Electrons, whose edge lies at the zone-boundary point k = (0, 1, 0.5): 61 mₑ along b, 62 at 5° from a and 160 at 5° from the normal to the ab plane, with a harmonic mean of 77. Their density-of-states mass, with all bands and valleys, is 21.3 mₑ. At the edge's own wavevector, the next band lies 0.31 eV higher. Among the states within 0.1 eV of the edge, that vertical distance falls to about 0.17 eV."], "on_the_method": {"known_error": "We have no test on bands as narrow as its electrons' and holes', whose masses depend strongly on the functional, and whose real carriers often hop as small polarons."}}, "run_times": {"this_property": ["r²SCAN+rVV10 single point with band energies, 5 runs (12 atoms, 30 k-points): from 8 s (bands at 53 k-points) to 23 s (bands at 320 k-points) on 16 vCPUs (AMD EPYC), summing to 80 s.", "r²SCAN+rVV10 single point with band energies, 2 runs (12 atoms, 30 k-points): 11 s (bands at 1 k-point) and 13 s (bands at 10 k-points) on 4 vCPUs (AMD EPYC).", "BoltzTraP2, band interpolation and Boltzmann transport (12 atoms, 10 bands, 534 irreducible k-points): 22 s on 4 vCPUs (Intel Xeon).", "Together these used 24 vCPU-minutes."]}}